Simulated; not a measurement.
{"formula": "AgAsO3", "space_group": "C2/c", "property": "Bader charges", "method": {"name": "r²SCAN, with Bader's analysis of the density", "program": "our DFT code", "known_error": "In our tests on over 100 crystals, our DFT code's and VASP's mean charges of an element differed by 0.01 e in the median, and by about 0.3 e at most, in perchlorates, where our DFT code's match a calculation with all the electrons."}, "notes": ["Sites are numbered by element in the order of the structure's list, and are given only where an element's atoms differ by 0.05 e or more.", "A Bader charge is not an oxidation state: in a salt it's usually smaller, and in an alloy it also counts how the atoms share the space.", "Our own script averages the atoms' charges, and gives any maximum of the density on a bond between two like atoms of a non-metal or metalloid to those atoms.", "The remaining notes are on the crystal's structure and ground state.", "r²SCAN puts Cu's and Ag's filled d levels too high, so such a compound's gap is typically 0.8 to 1.5 eV too narrow, and can close."], "caution": "The crystal's structure or ground state is in some doubt; see the notes after the results.", "structure": {"cell": {"a": 10.897, "b": 10.509, "c": 5.085, "beta": 100.75}, "sites": [["Ag", "4e", 0, 0.1014, 0.25], ["Ag", "4e", 0, 0.7263, 0.25], ["As", "8f", 0.212, 0.4113, 0.2586], ["O", "8f", 0.1339, 0.0855, 0.6839], ["O", "8f", 0.135, 0.2807, 0.1542], ["O", "8f", 0.1529, 0.4601, 0.5439]], "relaxed_in": "r²SCAN", "starting_structure": "a calculated one from the Alexandria database"}, "values": {"mean_charges_e": {"Ag": 0.76, "As": 2.76, "O": -1.17}, "charges_of_unlike_sites_e": {"O1": -1.16, "O2": -1.16, "O3": -1.21}, "mean_basin_volumes_Å3": {"Ag": 18.4, "As": 8.4, "O": 14.9}}, "ground_state": {"method": "r²SCAN", "program": "our DFT code", "energy_above_hull_meV_per_atom": 39, "magnetic_order": "none"}, "notes_on_the_results": {"notes": ["The remaining notes are on the crystal's structure and ground state.", "The crystal lies 39 meV per atom above another structure of this formula, one from the Materials Project in space group R-3."]}, "run_times": {"this_property": ["Our DFT code, r²SCAN single point with Bader charges (20 atoms, 144 k-points): 12 s on 16 vCPUs (AMD EPYC)."]}}